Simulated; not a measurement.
{"formula": "Mg6AuSn", "space_group": "P4/mmm", "property": "electric field gradients and quadrupole couplings", "method": {"name": "r²SCAN", "program": "dft", "known_error": "These runs use's own PAW data, which differ from the ground state's."}, "notes": ["The gradients are for atoms at rest. Vzz is the tensor's principal value of largest size. A coupling is the size of eQVzz/h, for the isotope's tabulated quadrupole moment Q (Stone, IAEA, INDC(NDS)-0833, 2021). A site's number counts its element's sites in the structure's order.", "Spin–orbit coupling is left out, which can move the gradients at and beside Au and Sn. In our tests it moved some heavy elements' by next to nothing, and Bi's in Bi₂Se₃ by over half."], "caution": "Some of these results are doubtful; see the notes after them.", "values": {"sites": {"Mg1": {"Vzz_1e21_V_per_m2": -0.1, "asymmetry": 0.0, "isotope": "25Mg", "quadrupole_coupling_size_MHz": 0.464, "highest_NQR_line_MHz": 0.139}, "Mg2": {"Vzz_1e21_V_per_m2": -0.4, "asymmetry": 0.0, "isotope": "25Mg", "quadrupole_coupling_size_MHz": 1.91, "highest_NQR_line_MHz": 0.574}, "Mg3": {"Vzz_1e21_V_per_m2": 0.13, "asymmetry": 0.28, "isotope": "25Mg", "quadrupole_coupling_size_MHz": 0.64, "highest_NQR_line_MHz": 0.189}, "Au": {"Vzz_1e21_V_per_m2": -5.81, "asymmetry": 0.0, "Vzz_axis": "along c", "isotope": "197Au", "quadrupole_coupling_size_MHz": 76.8, "highest_NQR_line_MHz": 38.4}, "Sn": {"Vzz_1e21_V_per_m2": 7.43, "asymmetry": 0.0}}}, "structure": {"cell": {"a": 4.333, "c": 8.724}, "sites": [["Mg", "1a", 0, 0, 0], ["Mg", "1b", 0, 0, 0.5], ["Mg", "4i", 0, 0.5, 0.2354], ["Au", "1c", 0.5, 0.5, 0], ["Sn", "1d", 0.5, 0.5, 0.5]], "relaxed_in": "r²SCAN", "starting_structure": "a calculated one from the Alexandria database"}, "ground_state": {"method": "r²SCAN", "program": "dft", "energy_above_hull_meV_per_atom": 82, "magnetic_order": "none"}, "notes_on_the_results": {"notes": ["By Löwdin's projections in the DFT code, Au's d orbitals hold 9.81 electrons, and dxy + dx²−y² − (dxz + dyz)/2 − dz² is 0.00, with z along the axis of Vzz. These counts move charge from anions to cations, so they compare only between sites with like neighbours, and to about 0.03 electron. A positive imbalance makes Vzz more positive, but uneven p orbitals, which aren't counted, often outweigh it.", "The gradient at Au is less sure than the known error says. Those of linear gold(I) were 11 to 38% too small, and those of square-planar gold(III) up to 1.9 mm/s off, most of all where the measured one is near zero.", "At Mg1, Mg2, Mg3 and Sn, a coarser mesh of k-points may change the gradient by up to a quarter, or by 0.04 × 10²¹ V/m² where it is small."]}, "run_times": {"this_property": ["r²SCAN single point with electric field gradients (8 atoms, 2,352 k-points): 44 s on 4 vCPUs (Intel Xeon).", "r²SCAN single point with electric field gradients on a coarser k-mesh as a check (8 atoms, 1,152 k-points): 29 s on 4 vCPUs (Intel Xeon).", "r²SCAN single point (8 atoms, 512 k-points): 14 s on 4 vCPUs (AMD EPYC).", "Together these used 5.8 vCPU-minutes."]}}